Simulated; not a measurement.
{"material": "amorphous In₁₂Ge₁₁Te₇₇", "nominal_atomic_percent": {"Ge": 11.0, "In": 12.0, "Te": 77.0}, "how_its_cells_were_made": "A learned potential (a NEP) cooled 6 melts of about 100 atoms (starting temperature 1200 K) at 0.7 K/ps, under 0.3 GPa, and another, PET-MAD, annealed them. VASP, in r²SCAN+rVV10 without spin, then relaxed each glass's atoms and volume at 0 K. The melts were cooled under a load, which was chosen to bring six trial glasses near their measured densities. So fast a quench leaves more disorder than a real glass has, and the composition may really crystallise or unmix.", "cells": 6, "density": {"method": "The volume that VASP's r²SCAN+rVV10 gave after the learned potential's quench.", "known_error": "It was about 4% under the measured density in 32 chalcogenide glasses and films.", "g_per_cm3": 5.7}, "thermal_conductivity": {"method": "Calculated by the harmonic theory of Allen and Feldman, in r²SCAN+rVV10 without spin, by our plane-wave PAW DFT code. That relaxed each cell's atoms again at its volume, to 0.003 eV/Å, and found its force constants by perturbation theory, at 300 eV and Γ. They were interpolated to 4×4×4 wavevectors, with the long-ranged forces of the Born charges. Those forces are left out in cells 1, 2 and 3, where the filled and empty levels at that k-point, which may be a defect's, lie within 0.5 eV, and the levels there are smeared by 0.05 eV. A mode's diffusivity sums its couplings to the others by the heat flux, and we gave that sum's delta function a Gaussian's standard deviation of 0.26 to 0.27 meV, which is four spacings of the lower half of the modes. The modes have Bose–Einstein statistics, and the structure is frozen at every temperature. Anharmonicity, the long free paths of sound waves, any electrons' heat and a film's interfaces are left out.", "known_error": "It usually reads low, and it failed its check on changes. For about 35 chalcogenide glasses and films at room temperature, it gave a median of about 0.75 of the measured value, and 0.6 to 1.15 for eight in ten. Most bulk selenides read about 0.7, as did Ge₂Sb₂Te₅, the best-measured film, while one laboratory's films and two Te-rich glasses mostly read high. It followed the changes among bulk Ge–Ga–Se glasses, but among like tellurides it did worse than assuming none. Other temperatures are unchecked, and many such glasses soften or crystallise below 600 K.", "numerical_tests": "In tests on about ten chalcogenide cells, another k-point moved the value at 300 K by up to 4%, and the recommended 500 eV by about 1% at most. Leaving out the Born charges' forces lowered it by 2 to 6%. VASP's force constants, with our own sum, gave 7% more in one cell. Twice the atoms moved GeSe₂'s by −1 ± 3%.", "cautions": ["Some of these results are doubtful; see the notes after them."], "at_300_k_w_per_m_k": 0.135, "its_standard_error_over_the_cells": 0.003, "by_cell_at_300_k_w_per_m_k": {"1": 0.124, "2": 0.142, "3": 0.132, "4": 0.135, "5": 0.138, "6": 0.139}, "thermal_diffusivity_at_300_k_mm2_per_s": 0.117, "by_temperature_w_per_m_k": {"100 K": 0.128, "150 K": 0.132, "200 K": 0.134, "250 K": 0.134, "300 K": 0.135, "400 K": 0.135, "500 K": 0.136, "600 K": 0.136}, "notes_on_the_results": {"cautions": ["In cells 3 and 6, some interpolated modes away from Γ are imaginary, and are left out."]}}, "minimum_thermal_conductivity": {"method": "Cahill and Pohl's formula, for comparison, with the speeds of sound from Voigt's averages of VASP's r²SCAN+rVV10 elastic constants. For those a learned potential proposed how the ions follow a strain.", "known_error": "It reads high. For about 35 chalcogenides, the value at 300 K was a median 1.3 times the measured one, and 1.1 to 2.1 for eight in ten. Such cells' Young's moduli average about 14% under the measured ones, so the speeds are probably a little low.", "longitudinal_and_transverse_speeds_km_per_s": [2.31, 1.23], "at_300_k_w_per_m_k": 0.25, "at_high_temperature_w_per_m_k": 0.25}, "thermodynamics": {"method": "Our harmonic sums over the same r²SCAN+rVV10 modes of our DFT code, at constant volume.", "known_error": "They weren't checked against measurements. They leave out anharmonicity, expansion, the glass transition and the configurational entropy.", "heat_capacity_j_per_g_k": {"100 K": 0.172, "150 K": 0.19, "200 K": 0.197, "250 K": 0.201, "300 K": 0.203, "400 K": 0.205, "500 K": 0.206, "600 K": 0.207}, "vibrational_entropy_at_300_k_j_per_k_and_mole_of_atoms": 49.5, "zero_point_energy_mev_per_atom": 18.0}, "vibrations": {"method": "Our sums over the same harmonic r²SCAN+rVV10 modes and Allen–Feldman diffusivities of our DFT code, with the cells pooled. A participation ratio is 1 where all atoms share a mode's energy equally.", "known_error": "They weren't checked against measurements. In four cells of various glasses, VASP's wavenumbers agreed within about 5 cm⁻¹ (root mean square). So small a cell describes the lowest band poorly, and overstates a localised mode's participation ratio.", "columns": ["per cent of the modes", "their mean diffusivity in mm²/s", "per cent of the conductivity at 300 K", "their mean participation ratio at Γ", "per cent of the infrared intensity at Γ, by the Born charges of cells 4, 5 and 6"], "by_wavenumber_per_cm": {"0 to 20": [3.5, 0.467, 14.2, 0.4, 1.9], "20 to 40": [12.9, 0.257, 29.2, 0.49, 5.7], "40 to 60": [17.1, 0.177, 26.4, 0.49, 10.9], "60 to 80": [15.3, 0.119, 15.8, 0.43, 10.7], "80 to 100": [9.3, 0.07, 5.6, 0.27, 11.2], "100 to 120": [7.9, 0.04, 2.7, 0.19, 11.7], "120 to 140": [8.9, 0.036, 2.7, 0.19, 15.2], "140 to 160": [8.5, 0.029, 2.0, 0.16, 12.3], "160 to 180": [7.5, 0.017, 1.0, 0.11, 8.1], "180 to 200": [3.3, 0.005, 0.1, 0.04, 4.7], "200 to 220": [2.8, 0.004, 0.1, 0.03, 3.7], "220 to 240": [2.7, 0.003, 0.1, 0.03, 3.5], "240 to 260": [0.3, 0.0, 0.0, 0.02, 0.4], "260 to 280": [0.1, 0.0, 0.0, 0.02, 0.0]}}, "dielectric_response": {"method": "Perturbation theory in r²SCAN+rVV10 by our DFT code, on one shifted k-point, with the ions' part from the harmonic modes at Γ. One soft mode can dominate that part in a cell, so these are medians over cells 4, 5 and 6.", "known_error": "These weren't checked against measurements, and defect levels in a quenched cell's gap can inflate them. In 99 chalcogenide cells the electronic constant was a median 6% above that of a method in VASP, and the static one 9%. In cells 4, 5 and 6, the program warned that the k-points may be too few for this response.", "electronic_dielectric_constant": 18.4, "static_dielectric_constant": 42.5, "mean_born_charges_e": {"Ge": 2.28, "In": 3.0, "Te": -0.79}}, "run_times": ["r²SCAN+rVV10 relaxation, perturbation theory and Allen–Feldman sums in our DFT code, 3 runs (100 atoms): 2,195 to 3,205 s each on 16 vCPUs (AMD EPYC).", "r²SCAN+rVV10 relaxation, perturbation theory with a field and Allen–Feldman sums in our DFT code, 3 runs (100 atoms): 3,206 to 3,888 s each on 16 vCPUs (AMD EPYC)."]}